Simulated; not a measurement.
{"material": "ZrO2 with Gd on 6.25% of the cation sites and compensating vacancies on 1.56% of the O sites, as a (001) film at +1% biaxial strain", "series": ["Fluorite oxides with 2 Gd on cation sites and 1 anion vacancy, in a cell of 32 formula units, as a (001) film at +1% strain: the host changes", "ZrO2 with 2 X on cation sites and 1 anion vacancy, in a cell of 32 formula units, as a (001) film at +1% strain: the element X changes", "ZrO2 with 2 Gd on cation sites and 1 anion vacancy, in a cell of 32 formula units, as a (001) film: the strain changes"], "method": "Plane-wave PAW DFT in our DFT code, with static nuclei, in a neutral periodic cell of 32 formula units, Zr30Gd2O63. Structures were searched with the learned potential PET-MAD, which also proposed the steps, and relaxed on r²SCAN+rVV10's forces at the k-point (¼, ¼, ¼). Values in r²SCAN, PBEsol and LDA are each relaxed again in that functional, on its own lattice, and HSE06's are single points on the r²SCAN+rVV10 structures. Energies, gaps and charges are taken on four k-points that include Γ, after a search for lower electronic states, which also tries spin in the main method, and in the others if the gap is narrow. A gap is between the last filled and the first empty level there, a defect's included. The smooth cutoff is centred at 570 eV, or 510 eV in HSE06. The film is a bulk cell with no surfaces, whose plane is held at this strain from the same composition's stress-free polar phase (positive is tensile). It can stretch and shear out of that plane. The polar phase's long axis is a, its polar and spacer layers alternate along b, and its polar axis is c. Space groups are those of the pure oxides. The starting state was tested for a plateau by relaxing its atoms further, towards 0.001 eV/Å, and then its cell if they moved, and any fall of over 0.5 meV per formula unit was kept. The reversed states and any minimum on a route weren't tested so. The cations are in one fixed quasi-random arrangement. The 4f shell of Gd is held in the core. Coordinations are Hoppe's effective ones, with their weighted bond lengths. The dopants' and vacancies' sites aren't searched again in the reversed state, so it can differ in energy. Uniform reversal is a climbing elastic band on which the rows of anions along c are held in step, as is the ions' net shift along a and b. The atoms are otherwise free. A barrier is its top over the starting state. That top wasn't tested for a second unstable direction, so a lower way may lie beside it. The polarisation is half the charge that a reversal moves along c, by Berry phases. Those phases, and the images' and the reversed state's energies, are at (¼, ¼, ¼). The steepest slope is the field along c at which the band's own path would run downhill throughout. Nothing is relaxed in a field, so it only estimates the intrinsic coercive field. Real films switch by nuclei and moving walls, at lower fields. The free path holds no atoms, and its barrier depends on the cell's size. It was searched with PET-MAD, on which its way between the saddles rests. The other methods have only the saddle that is highest in the main one.", "known_errors": ["The checks against measurements give mean differences, for r²SCAN+rVV10 unless another method is named. Our marks were set beforehand. A value's is in brackets, and changes between compositions or stresses have to be within 50% of their size, with 80% going the right way.", "The polarisation by the tetragonal route, against spontaneous ones inferred from Y-doped HfO2 films: 12% off on 3 values (mark 20%). This met our marks.", "That polarisation, against √3 times the remanent one of (111) HfO2 films with Ce, Y or Zr: 2.1 times as large on 5 values (mark 20%); the changes are 46% off; 2 of 2 go the right way. This missed our marks. A remanent value counts only the part of a film that is polar and switches.", "The steepest slope of a uniform reversal's energy against its polarisation, on the route where it's least, against the coercive fields along c of (111) HfO2 films with Ce, Y or Zr: 7.7 times as large on 5 values (mark 50%). This missed our marks. Films switch by nuclei and moving walls.", "Barriers have no measured values. Other dopants weren't checked, nor the effects of vacancies or strain.", "VASP's r²SCAN+rVV10 differs by 4% on 22 barriers (of 74 meV per formula unit on average).", "In undoped crystals, on 24 barriers (of 106 meV per formula unit on average), the differences from the RPA are 5% for r²SCAN+rVV10, 7% for r²SCAN, 5% for PBEsol, 9% for LDA and 12% for HSE06.", "The free path is searched twice, the second time harder, and the lower sound one is kept. ", "Our DFT code warns that the Berry phases' mesh is coarse, but 2×2×4 k-points changed 15 polarisations by 0.3% at most.", "Another quasi-random arrangement of the dopants changed 48 uniform barriers by 11% on average, and 37 meV per formula unit at most."], "starting_state": {"r²SCAN+rVV10": {"a_b_c_A": [5.33, 5.139, 5.093], "angles_deg": [89.6, 89.7, 90.0], "volume_per_cation_site_A3": 34.87, "by_element": {"Gd": {"coordination": 6.9, "bond_A": 2.333, "bader_charge_e": 2.22}, "Zr": {"coordination": 6.6, "bond_A": 2.149, "bader_charge_e": 2.69}, "O": {"coordination": 3.3, "bond_A": 2.155, "bader_charge_e": -1.35}}, "mean_anion_shifts_from_fluorite_A": {"tetragonal_along_a": 0.342, "polar_along_c": 0.254, "antipolar_along_c": 0.247}, "mean_stress_in_the_plane_GPa": 4.1}, "gap_eV": {"r²SCAN+rVV10": 3.91, "HSE06": 5.0}}, "uniform_reversal": {"by the tetragonal structure": {"motion": "The threefold oxygens go back through their fluorite sites, and the same layers end polar.", "barrier_meV_per_formula_unit": {"r²SCAN+rVV10": 26.7, "r²SCAN": 25.4, "LDA": 26.8, "HSE06": 25.3}, "polarisation_uC_per_cm2": {"r²SCAN+rVV10": 44.7, "r²SCAN": 42.7, "PBEsol": 45.8, "LDA": 47.8}, "steepest_slope_as_a_field_there_and_back_MV_per_cm": {"r²SCAN+rVV10": [6.1, 4.4], "r²SCAN": [5.8, 4.2], "PBEsol": [6.4, 5.0], "LDA": [5.8, 4.7]}, "reversed_state's_energy_meV_per_formula_unit": {"r²SCAN+rVV10": 14.6, "r²SCAN": 13.8, "PBEsol": 13.3, "LDA": 14.2}, "r²SCAN+rVV10": {"tetragonal_minimum": "yes", "anions'_mean_travel_against_the_cations_A": 0.506, "effective_charge_of_an_anion_over_that_travel_e": -1.95, "images": {"charge_switched_uC_per_cm2": [0.0, 6.2, 13.0, 19.7, 25.4, 37.4, 46.0, 54.4, 62.5, 69.9, 77.4, 83.5, 89.4], "energy_meV_per_formula_unit": [0.0, 4.4, 13.3, 20.0, 21.9, 15.8, 11.3, 16.0, 23.6, 26.5, 23.5, 17.8, 14.6], "largest_force_left_eV_per_A": 0.07}}, "top": {"r²SCAN+rVV10": {"a_b_c_A": [5.33, 5.139, 5.101], "angles_deg": [91.0, 90.2, 90.0], "volume_per_cation_site_A3": 34.92, "by_element": {"Gd": {"coordination": 7.2, "bond_A": 2.338, "bader_charge_e": 2.22}, "Zr": {"coordination": 6.2, "bond_A": 2.136, "bader_charge_e": 2.69}, "O": {"coordination": 3.1, "bond_A": 2.145, "bader_charge_e": -1.35}}, "mean_anion_shifts_from_fluorite_A": {"tetragonal_along_a": 0.316, "polar_along_c": -0.137, "antipolar_along_c": -0.12}, "mean_stress_in_the_plane_GPa": 3.6}, "gap_eV": {"r²SCAN+rVV10": 4.18, "HSE06": 5.28}}}, "with the layers changing roles": {"motion": "The spacer layers turn polar as the polar ones turn into spacers. Halfway is the Pbcn structure, or the tetragonal one where the antipolar shift vanishes.", "barrier_meV_per_formula_unit": {"r²SCAN+rVV10": 21.5, "r²SCAN": 21.2, "LDA": 20.8, "HSE06": 21.6}, "polarisation_uC_per_cm2": {"r²SCAN+rVV10": 44.3, "r²SCAN": 42.1, "PBEsol": 44.9, "LDA": 47.0}, "steepest_slope_as_a_field_there_and_back_MV_per_cm": {"r²SCAN+rVV10": [5.5, 5.9], "r²SCAN": [5.7, 6.1], "PBEsol": [5.9, 6.1], "LDA": [5.2, 5.4]}, "reversed_state's_energy_meV_per_formula_unit": {"r²SCAN+rVV10": 2.3, "r²SCAN": 0.9, "PBEsol": 2.9, "LDA": 5.3}, "antipolar_shift_near_halfway_A": {"r²SCAN+rVV10": 0.03, "r²SCAN": 0.02, "PBEsol": 0.02, "LDA": 0.01}, "r²SCAN+rVV10": {"anions'_mean_travel_against_the_cations_A": 0.503, "effective_charge_of_an_anion_over_that_travel_e": -1.95, "images": {"charge_switched_uC_per_cm2": [0.0, 3.9, 7.9, 12.2, 16.5, 20.8, 27.1, 30.9, 36.4, 42.5, 48.6, 53.9, 58.6, 63.2, 67.9, 72.6, 76.7, 80.8, 84.7, 88.6], "energy_meV_per_formula_unit": [0.0, 1.7, 5.6, 10.6, 15.5, 19.3, 21.3, 21.1, 18.9, 17.6, 17.0, 18.4, 20.5, 21.5, 21.0, 18.3, 13.7, 8.4, 4.1, 2.3], "largest_force_left_eV_per_A": 0.07}}, "top": {"r²SCAN+rVV10": {"a_b_c_A": [5.33, 5.139, 5.092], "angles_deg": [90.3, 91.0, 90.0], "volume_per_cation_site_A3": 34.86, "by_element": {"Gd": {"coordination": 7.4, "bond_A": 2.353, "bader_charge_e": 2.23}, "Zr": {"coordination": 6.1, "bond_A": 2.136, "bader_charge_e": 2.69}, "O": {"coordination": 3.1, "bond_A": 2.146, "bader_charge_e": -1.35}}, "mean_anion_shifts_from_fluorite_A": {"tetragonal_along_a": 0.303, "polar_along_c": -0.099, "antipolar_along_c": 0.094}, "mean_stress_in_the_plane_GPa": 3.7}, "gap_eV": {"r²SCAN+rVV10": 4.31, "HSE06": 5.41}}}, "across the cation planes": {"motion": "The threefold oxygens go on through a plane of cations, by the Pbcm structure. That moves charge the opposite way to the other two routes.", "barrier_meV_per_formula_unit": {"r²SCAN+rVV10": 149.1, "r²SCAN": 164.2, "PBEsol": 151.7, "LDA": 145.0, "HSE06": 186.4}, "polarisation_uC_per_cm2": {"r²SCAN+rVV10": 68.4, "r²SCAN": 69.8, "PBEsol": 68.0, "LDA": 67.8}, "steepest_slope_as_a_field_there_and_back_MV_per_cm": {"r²SCAN+rVV10": [15.3, 13.9], "r²SCAN": [16.3, 15.0], "PBEsol": [16.0, 14.5], "LDA": [16.2, 14.7]}, "reversed_state's_energy_meV_per_formula_unit": {"r²SCAN+rVV10": 15.1, "r²SCAN": 14.6, "PBEsol": 13.3, "LDA": 13.8}, "r²SCAN+rVV10": {"anions'_mean_travel_against_the_cations_A": 0.744, "effective_charge_of_an_anion_over_that_travel_e": -2.03, "images": {"charge_switched_uC_per_cm2": [0.0, 8.0, 18.2, 32.1, 49.9, 69.7, 88.2, 105.1, 118.9, 129.1, 136.9], "energy_meV_per_formula_unit": [0.0, 7.5, 35.0, 81.4, 128.4, 148.8, 130.5, 87.8, 46.5, 21.9, 15.1], "largest_force_left_eV_per_A": 0.04}}, "top": {"r²SCAN+rVV10": {"a_b_c_A": [5.33, 5.139, 4.944], "volume_per_cation_site_A3": 33.85, "by_element": {"Gd": {"coordination": 7.0, "bond_A": 2.337, "bader_charge_e": 2.2}, "Zr": {"coordination": 6.2, "bond_A": 2.14, "bader_charge_e": 2.67}, "O": {"coordination": 3.1, "bond_A": 2.136, "bader_charge_e": -1.34}}, "mean_anion_shifts_from_fluorite_A": {"tetragonal_along_a": 0.372, "polar_along_c": 0.614, "antipolar_along_c": 0.613}, "mean_stress_in_the_plane_GPa": 4.5}, "gap_eV": {"r²SCAN+rVV10": 3.43, "HSE06": 4.54}}}}, "easiest_uniform_route": {"r²SCAN+rVV10": "with the layers changing roles", "r²SCAN": "with the layers changing roles", "LDA": "with the layers changing roles", "HSE06": "with the layers changing roles"}, "lowest_free_path_found": {"search": "PET-MAD relaxed 14 paths, towards 3 reversed states. The one that was kept, by its r²SCAN+rVV10 top, began as the route with the layers changing roles, taken as a moving front. It has 2 high summits in PET-MAD, of which r²SCAN+rVV10 refined 2.", "barrier_meV_per_formula_unit": {"r²SCAN+rVV10": 17.8, "PBEsol": 19.0, "LDA": 17.5, "HSE06": 17.0}, "r²SCAN+rVV10": {"barrier_eV_per_cell": 0.57, "barrier_over_the_lowest_uniform_one": 0.83, "rows_of_oxygen_at_the_top": {"under a fifth of the way": 1, "on their way": 7, "over four fifths of the way": 8}}, "top": {"r²SCAN+rVV10": {"a_b_c_A": [5.33, 5.139, 5.095], "angles_deg": [90.2, 90.7, 90.0], "volume_per_cation_site_A3": 34.88, "by_element": {"Gd": {"coordination": 7.4, "bond_A": 2.361, "bader_charge_e": 2.23}, "Zr": {"coordination": 6.2, "bond_A": 2.137, "bader_charge_e": 2.69}, "O": {"coordination": 3.2, "bond_A": 2.147, "bader_charge_e": -1.35}}, "mean_anion_shifts_from_fluorite_A": {"tetragonal_along_a": 0.307, "polar_along_c": -0.114, "antipolar_along_c": 0.113}, "mean_stress_in_the_plane_GPa": 3.8}, "gap_eV": {"r²SCAN+rVV10": 4.37, "HSE06": 5.47}}}, "changes": {"from": "ZrO2 with Gd on 6.25% of the cation sites and compensating vacancies on 1.56% of the O sites, as a (001) film at 0% biaxial strain", "the barrier to uniform reversal by the tetragonal structure, in meV per formula unit": {"r²SCAN+rVV10": -1.6, "r²SCAN": -2.3, "PBEsol": -0.7, "methods_agree_on_the_sign": "too close to tell"}, "the barrier to uniform reversal with the layers changing roles, in meV per formula unit": {"r²SCAN+rVV10": -1.3, "r²SCAN": -1.6, "PBEsol": -0.3, "HSE06": -0.9, "methods_agree_on_the_sign": "too close to tell"}, "the barrier to uniform reversal across the cation planes, in meV per formula unit": {"r²SCAN+rVV10": 1.3, "r²SCAN": 3.6, "PBEsol": 0.9, "LDA": -3.0, "HSE06": 4.4, "methods_agree_on_the_sign": "no"}, "the barrier on the lowest free path found, in meV per formula unit": {"r²SCAN+rVV10": -0.7, "PBEsol": 0.0, "LDA": 1.4, "HSE06": -0.9, "methods_agree_on_the_sign": "too close to tell among these, but there is no value in r²SCAN"}, "the polarisation that reverses by the tetragonal structure, in μC/cm²": {"r²SCAN+rVV10": -2.9, "r²SCAN": -3.3, "PBEsol": -2.8, "LDA": -1.7, "methods_agree_on_the_sign": "yes"}, "the polarisation that reverses across the cation planes, in μC/cm²": {"r²SCAN+rVV10": 0.6, "r²SCAN": 1.0, "PBEsol": 0.4, "LDA": -0.6, "methods_agree_on_the_sign": "no"}}, "r²SCAN+rVV10_structure_at_the_top_with_the_layers_changing_roles": {"cell_A": [[10.659, 0.0, 0.0], [0.0, 10.277, 0.0], [-0.173, -0.052, 10.183]], "fractional_positions": {"Gd": "0.9986 0.0134 0.0224; 0.2458 0.5019 0.2649", "Zr": "0.0083 0.0021 0.5207; 0.0098 0.2544 0.2758; 0.9939 0.2626 0.7774; 0.0097 0.5133 0.0085; 0.0084 0.5004 0.5183; 0.9968 0.7519 0.2656; 0.9912 0.7626 0.7708; 0.2446 0.9969 0.2749; 0.2441 0.9993 0.7724; 0.2575 0.2516 0.0149; 0.2603 0.2512 0.5198; 0.2462 0.5009 0.7691; 0.2530 0.7604 0.0200; 0.2579 0.7535 0.5231; 0.5081 0.9921 0.0308; 0.5106 0.9984 0.5259; 0.4955 0.2518 0.2758; 0.4921 0.2582 0.7747; 0.5108 0.4919 0.0291; 0.5073 0.4969 0.5252; 0.4882 0.7524 0.2756; 0.4885 0.7547 0.7787; 0.7455 0.9882 0.2834; 0.7405 0.9857 0.7772; 0.7392 0.2303 0.0079; 0.7586 0.2450 0.5230; 0.7370 0.5054 0.2847; 0.7399 0.4938 0.7741; 0.7513 0.7455 0.0229; 0.7612 0.7509 0.5269", "O": "0.1620 0.1345 0.1399; 0.0946 0.1090 0.3771; 0.1719 0.1093 0.6206; 0.1033 0.1331 0.8737; 0.0837 0.3842 0.1450; 0.1425 0.3641 0.4052; 0.0984 0.3755 0.6535; 0.1502 0.3830 0.9017; 0.1434 0.6352 0.1195; 0.0859 0.6203 0.3812; 0.1671 0.6098 0.6193; 0.0894 0.6200 0.8656; 0.1053 0.8788 0.1581; 0.1535 0.8728 0.4024; 0.1000 0.8728 0.6490; 0.1442 0.8769 0.8960; 0.4156 0.1295 0.1323; 0.3438 0.1423 0.3767; 0.4199 0.1368 0.6295; 0.3450 0.1427 0.8766; 0.3676 0.3705 0.1374; 0.4038 0.3806 0.3974; 0.3515 0.3796 0.6454; 0.3978 0.3919 0.8899; 0.4064 0.6321 0.1268; 0.3489 0.6499 0.3846; 0.4162 0.6338 0.6329; 0.3324 0.6502 0.8719; 0.3530 0.8789 0.1485; 0.4017 0.8919 0.3948; 0.3524 0.8805 0.6494; 0.3947 0.8890 0.8979; 0.6654 0.0945 0.1302; 0.5961 0.1130 0.3829; 0.6699 0.1106 0.6328; 0.5957 0.1194 0.8894; 0.6227 0.3592 0.1454; 0.6500 0.3667 0.3992; 0.5999 0.3674 0.6463; 0.6416 0.3677 0.8931; 0.6564 0.6065 0.1301; 0.5912 0.6087 0.3775; 0.6670 0.6109 0.6289; 0.5868 0.6134 0.8828; 0.5995 0.8574 0.1469; 0.6484 0.8639 0.3996; 0.6016 0.8674 0.6501; 0.6404 0.8656 0.8996; 0.8938 0.1869 0.1317; 0.8470 0.1259 0.3895; 0.9234 0.1467 0.6296; 0.8435 0.1258 0.8779; 0.8951 0.3876 0.3721; 0.8493 0.3860 0.6435; 0.8893 0.3754 0.9131; 0.8974 0.6145 0.1375; 0.8375 0.6389 0.3826; 0.9176 0.6437 0.6247; 0.8409 0.6272 0.8824; 0.8470 0.8719 0.1515; 0.9026 0.8774 0.3978; 0.8517 0.8873 0.6460; 0.8835 0.8701 0.8956"}}, "notes_on_the_results": {"doubts": ["In r²SCAN no saddle was found near the free path's top, so it has no value there."]}, "run_times": ["tighter r²SCAN+rVV10 relaxations of the phases in our DFT code, 6 runs (95 atoms): 52 to 187 s each on 8 vCPUs (AMD EPYC, Intel Xeon).", "one route's r²SCAN+rVV10 relaxations and elastic bands in our DFT code, with starts and steps from PET-MAD, 3 runs (95 atoms): 948 to 1,504 s each on 8 vCPUs (AMD EPYC, Intel Xeon).", "a search for paths with PET-MAD, and its r²SCAN+rVV10 saddles in our DFT code, 2 runs (95 atoms): 1,211 to 1,569 s each on 16 vCPUs (Intel Xeon).", "r²SCAN+rVV10 single points in our DFT code, with a search for lower electronic states and Bader charges (95 atoms): 2,870 s on 8 vCPUs (Intel Xeon).", "the phases, bands and saddle relaxed again in r²SCAN, in our DFT code, with steps from PET-MAD (95 atoms): 3,129 s on 8 vCPUs (Intel Xeon).", "tighter r²SCAN relaxations of the phases in our DFT code (95 atoms): 251 s on 8 vCPUs (AMD EPYC).", "r²SCAN single points in our DFT code, with a search for lower electronic states (95 atoms): 1,380 s on 8 vCPUs (Intel Xeon).", "the phases, bands and saddle relaxed again in PBEsol, in our DFT code, with steps from PET-MAD (95 atoms): 1,464 s on 8 vCPUs (AMD EPYC).", "tighter PBEsol relaxations of the phases in our DFT code (95 atoms): 211 s on 8 vCPUs (Intel Xeon).", "PBEsol single points in our DFT code, with a search for lower electronic states (95 atoms): 362 s on 8 vCPUs (AMD EPYC).", "the phases, bands and saddle relaxed again in LDA, in our DFT code, with steps from PET-MAD (95 atoms): 1,693 s on 8 vCPUs (Intel Xeon).", "tighter LDA relaxations of the phases in our DFT code (95 atoms): 254 s on 8 vCPUs (Intel Xeon).", "LDA single points in our DFT code, with a search for lower electronic states (95 atoms): 342 s on 8 vCPUs (AMD EPYC).", "HSE06 single points in our DFT code, with a search for lower electronic states (95 atoms): 3,868 s on 16 vCPUs (Intel Xeon).", "r²SCAN+rVV10 single points in our DFT code, with a search for lower electronic states and Berry phases (95 atoms): 1,747 s on 8 vCPUs (AMD EPYC).", "r²SCAN single points in our DFT code, with a search for lower electronic states and Berry phases (95 atoms): 1,756 s on 8 vCPUs (AMD EPYC).", "PBEsol single points in our DFT code, with a search for lower electronic states and Berry phases (95 atoms): 1,851 s on 8 vCPUs (Intel Xeon).", "LDA single points in our DFT code, with a search for lower electronic states and Berry phases (95 atoms): 1,779 s on 8 vCPUs (Intel Xeon)."]}